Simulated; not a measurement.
{"formula": "Mg4Te3S", "space_group": "Pmn2_1", "property": "point defect", "of": {"defect": "F on Te's site", "site": ["Te", "2a", 0, 0.1581, 0.6114]}, "method": {"name": "r²SCAN+rVV10 supercell at one k-point, searched from several starting structures in PBEsol, corrected for its size, and set against HSE06's band edges", "program": "VASP 6.6.1, with our DFT code for the band edges and the permittivity, and pydefect 0.10.1 for the correction", "known_error": "Twenty donors' levels were 0.15 eV from measured ones on average, but the seven deeper than 0.1 eV were 0.4 off and the worst 1.4; formation energies were 0.5 eV off for Schottky and Frenkel pairs, nearly all in halides, and a like calculation of neutral oxygen vacancies was 0.8 eV off."}, "notes": ["Charges from +1 to −3 were calculated, in a supercell of 48 atoms whose images lie 10.5 Å apart. There, at one mean-value k-point, away from Γ, VASP relaxed 22 defect structures with PBEsol, and then, with r²SCAN+rVV10, the best at each charge that the defect held. A relaxation stops, often at its first step in the second functional, once it is predicted to gain under 4 meV more in the first or 8 meV in the second, and that gain is counted. One that runs out of steps may have up to 50 meV left. The size correction (after Kumagai and Oba) uses a static permittivity of 7.1 to 7.6 by axis. Of two sites it is on the one that is lowest at a charge of +1, by 0.66 eV in PBEsol. Its other charges were started only there, and on another site its levels may differ.", "The remaining notes are on the crystal's structure and ground state.", "The gap in r²SCAN+rVV10 is typically 20 to 30% too narrow, by our tests.", "With spin–orbit coupling a gap in r²SCAN+rVV10 is usually too narrow, so it needn't be nearer the real one than the gap without."], "caution": "Some of these results are doubtful; see the notes after them.", "structure": {"cell": {"a": 8.837, "b": 7.648, "c": 7.172}, "sites": [["Mg", "2a", 0, 0.1335, 0], ["Mg", "2a", 0, 0.8259, 0.4546], ["Mg", "4b", 0.2308, 0.6783, 0.0009], ["Te", "2a", 0, 0.1581, 0.6114], ["Te", "4b", 0.2481, 0.3301, 0.1127], ["S", "2a", 0, 0.8285, 0.1112]], "relaxed_in": "r²SCAN+rVV10", "starting_structure": "a calculated one from the Alexandria database"}, "values": {"host_band_gap_eV": 3.34, "stable_charges": [1, 0, -1], "transition_levels": [{"charges": "+1/0", "above_valence_band_eV": 2.41, "below_conduction_band_eV": 0.93}, {"charges": "0/-1", "above_valence_band_eV": 2.48, "below_conduction_band_eV": 0.86}], "formation_energy_with_fermi_level_at_valence_band_top_eV": {"+1": -0.23, "0": 2.18, "-1": 4.66, "-2": 8.58}, "formation_energy_with_fermi_level_in_mid_gap_eV": 1.44, "growth_for_these_energies": {"favours_the_defect": "most", "chemical_potentials_from_elements_at_0_K_eV": {"F": -5.81, "Te": -2.06}, "in_equilibrium_with": ["the phases into which the crystal would decompose, in its place", "elemental Mg", "solid MgTe from the Materials Project", "solid MgF₂ from the Materials Project"]}, "unpaired_electrons": {"+1": 0, "0": 1, "-1": 0}, "capture_of_a_carrier": {"charge_before": 0, "captures": "hole", "zero_phonon_line_eV": 2.41, "relaxation_energy_eV": 1.0, "mean_phonon_energy_meV": null, "huang_rhys_factor": null, "classical_barrier_to_nonradiative_capture_eV": null, "emission_peak_if_radiative_eV": 1.41, "emission_width_at_300_K_eV": 0.55}}, "ground_state": {"method": "r²SCAN+rVV10", "program": "our DFT code", "energy_above_hull_meV_per_atom": 28, "magnetic_order": "none"}, "notes_on_the_results": {"notes": ["Aligned by the mean electrostatic potential, HSE06's valence-band top lies 0.30 eV below r²SCAN+rVV10's, and its conduction-band bottom 0.01 eV below r²SCAN+rVV10's, whose gap is 3.05 eV with the supercell's settings. These values leave out spin–orbit coupling, which narrows the ground state's gap by 0.18 eV. Unless it is said below, a deep level stays put while those edges move, so its depth changes by that edge's shift.", "At a charge of +1, it has 2 Mg at 1.94 Å, where Te had 4 Mg at 2.79 Å (of which 2 Mg are now 4.00 to 4.18 Å away), and lies 0.9 Å off the site, and 2 Mg atoms have moved 0.7 to 0.8 Å away from the defect's site. At a charge of 0, with one unpaired electron and 46% of the atoms' spin on two Mg and one Te, it has 2 Mg at 1.92 Å, where Te had 4 Mg at 2.79 Å (of which 2 Mg are now 3.61 to 3.68 Å away), and lies 1.3 Å off the site. At a charge of −1, it has 2 Mg at 1.88 to 1.92 Å, where Te had 4 Mg at 2.79 Å (of which 2 Mg are now 3.46 to 3.59 Å away), and lies 1.6 Å off the site, and 3 Mg atoms have moved 0.7 to 0.8 Å towards the defect's site.", "These energies put the crystal 28 meV per atom above its competing phases of other formulas, which is within the functional's error, so it is taken as level with them, which narrows the chemical potentials' range or fixes them.", "At a charge of 0 the defect can capture a hole from the valence-band top, which frees 2.41 eV. The atoms then rearrange, by 12.1 amu^½ Å in mass-weighted distance, and give 1.00 eV to phonons, so the emission peaks at 1.41 eV. Of that relaxation, 0.13 eV is the correction for the cell's size, mostly for the ions' polarisation beyond it. The motion and its forces are only those within the cell. An atom moves by 1.5 Å or more, so that distance is too long if a like site lies nearer. By the forces that set off that motion, the phonons' mean energy is 24 meV, and so the Huang–Rhys factor is 42. That makes the band 0.36 eV wide at half its height in the cold, and 0.55 eV at 300 K. The two states' parabolas cross 0.49 eV up, which is the classical barrier to capture without light. Any error in HSE06's gap passes into these energies. One pair of parabolas doesn't describe so long a move, so the phonons' energy, the Huang–Rhys factor and the barrier can't be trusted. In our tests in GaN, this method's emission peaks were 0.15 to 0.9 eV too low.", "With the Fermi level at the valence-band top, the formation energy is 12.70 eV at a charge of −3. By these runs that charge is never stable, and in a larger cell the defect may not keep it.", "F₂ is taken as no richer than at 1000 K and 1 bar, and all else is at 0 K. With the Fermi level less than 0.23 eV above the valence-band top its energy is below zero, so it would form until it had pushed the Fermi level back.", "The charge 0 is stable by only 0.03 eV, which is within this method's error, so it may not be stable at all. Only the nearest neighbours are listed, so longer bonds may be left out. HSE06 often makes so wide a gap too narrow, by a few tenths of an eV or, in the widest, by over 2 eV, so levels may lie further from one edge or both than is given, and one just inside the true gap may be missed. The edges' error also passes into the formation energies of charged states, and of those with a shallow or localised carrier.", "The remaining notes are on the crystal's structure and ground state.", "Learned potentials relaxed some other structures of this formula and put them higher, and DFT didn't calculate them, so one may still be lower."]}, "run_times": {"this_property": ["Our DFT code, r²SCAN single point, 2 runs (16 atoms): 15 s (24 k-points) and 38 s (96 k-points) on 4 vCPUs (AMD EPYC).", "Our DFT code, r²SCAN single point with band energies (16 atoms, 24 k-points, bands at 57 k-points): 16 s on 16 vCPUs (AMD EPYC).", "Our DFT code, r²SCAN single point with band energies, 2 runs (16 atoms): 25 s (24 k-points, bands at 11 k-points) and 28 s (54 k-points, bands at 4 k-points) on 4 vCPUs (AMD EPYC).", "Our DFT code, HSE06 single point with band energies (16 atoms, 3×3×3 k-mesh, bands at 3 k-points): 2.4 min on 16 vCPUs (AMD EPYC).", "Our DFT code, r²SCAN DFPT Γ-point phonons, permittivity and Born charges with their ground state (16 atoms, 24 k-points, further k-points of its own for the field's response): 1.7 min on 16 vCPUs (AMD EPYC).", "pydefect, finite-size charge corrections, 25 runs: 2 to 4 s each on 4 vCPUs (AMD EPYC), summing to 65 s.", "Its runs, timed or not, include those on the perfect crystal, and any on an element, but not those behind its hull of competing phases."]}}